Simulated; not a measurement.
{"formula": "CaLa5Se6", "space_group": "C2/m", "property": "Bader charges", "method": {"name": "r²SCAN+rVV10, with Bader's analysis of the density", "program": "our DFT code", "known_error": "In our tests on over 100 crystals, our DFT code's and VASP's mean charges of an element differed by 0.01 e in the median, and by about 0.3 e at most, in perchlorates, where our DFT code's match a calculation with all the electrons."}, "notes": ["A Bader charge is not an oxidation state: in a salt it's usually smaller, and in an alloy it also counts how the atoms share the space.", "Our own script averages the atoms' charges, and gives any maximum of the density on a bond between two like atoms of a non-metal or metalloid to those atoms.", "Electrons between the atoms, as in an electride, count as an atom's unless the density has a maximum there."], "values": {"mean_charges_e": {"Ca": 1.45, "La": 1.55, "Se": -1.53}, "mean_basin_volumes_Å3": {"Ca": 13.9, "La": 23.5, "Se": 33.5}}, "structure": {"cell": {"a": 7.42, "b": 12.87, "c": 7.391, "beta": 109.59}, "sites": [["Ca", "2a", 0, 0, 0], ["La", "2d", 0, 0.5, 0.5], ["La", "4g", 0, 0.3336, 0], ["La", "4h", 0, 0.1686, 0.5], ["Se", "4i", 0.2425, 0, 0.7544], ["Se", "8j", 0.2437, 0.1624, 0.2444]], "relaxed_in": "r²SCAN+rVV10", "starting_structure": "a calculated one from the Alexandria database"}, "ground_state": {"method": "r²SCAN+rVV10", "program": "our DFT code", "energy_above_hull_meV_per_atom": 23, "magnetic_order": "none"}, "run_times": {"this_property": ["Our DFT code, r²SCAN+rVV10 single point with Bader charges (12 atoms, 288 k-points): 30 s on 16 vCPUs (AMD EPYC)."]}}